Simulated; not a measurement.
{"formula": "Y5Ir4In", "space_group": "P4/mmm", "property": "Bader charges", "method": {"name": "r²SCAN, with Bader's analysis of the density", "program": "our DFT code", "known_error": "In our tests on over 100 crystals, our DFT code's and VASP's mean charges of an element differed by 0.01 e in the median, and by about 0.3 e at most, in perchlorates, where our DFT code's match a calculation with all the electrons."}, "notes": ["Sites are numbered by element in the order of the structure's list, and are given only where an element's atoms differ by 0.05 e or more.", "A Bader charge is not an oxidation state: in a salt it's usually smaller, and in an alloy it also counts how the atoms share the space.", "Our own script averages the atoms' charges, and gives any maximum of the density on a bond between two like atoms of a non-metal or metalloid to those atoms.", "Electrons between the atoms, as in an electride, count as an atom's unless the density has a maximum there.", "The values leave out spin–orbit coupling."], "structure": {"cell": {"a": 3.358, "c": 18.944}, "sites": [["Y", "1a", 0, 0, 0], ["Y", "2g", 0, 0, 0.1856], ["Y", "2g", 0, 0, 0.371], ["Ir", "2h", 0.5, 0.5, 0.0932], ["Ir", "2h", 0.5, 0.5, 0.2812], ["In", "1d", 0.5, 0.5, 0.5]], "relaxed_in": "r²SCAN", "starting_structure": "a calculated one from the Alexandria database"}, "values": {"mean_charges_e": {"Y": 1.65, "Ir": -1.79, "In": -1.09}, "charges_of_unlike_sites_e": {"Y1": 1.69, "Y2": 1.69, "Y3": 1.59, "Ir1": -1.73, "Ir2": -1.85}, "mean_basin_volumes_Å3": {"Y": 14.5, "Ir": 26.8, "In": 33.8}}, "ground_state": {"method": "r²SCAN", "program": "our DFT code", "energy_above_hull_meV_per_atom": 23, "magnetic_order": "none"}, "run_times": {"this_property": ["Our DFT code, r²SCAN single point with Bader charges (10 atoms, 484 k-points): 53 s on 4 vCPUs (Intel Xeon)."]}}